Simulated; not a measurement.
{"material": "amorphous SiO₂/largely crystalline HfO₂ with an oxide layer of 75% Al and 25% Zr", "family": "dipole layers between amorphous silica and largely crystalline hafnia", "design": {"dopant": "Al", "codopant": "Zr", "share": 25}, "added_cations_1e14_per_cm2": {"Al": 5.44, "Zr": 1.81}, "method": "Learned potentials made this structure. NEP89 quenched the two films, and PET-MAD relaxed them, and then, with every mass set to 25 u, melted the middle of the stack at 5000 K, held it at 3200 K for 4.5 ps, cooled it to 1400 K in 9 ps and then to 100 K, and relaxed it. r²SCAN at 500 eV (PAW, Γ point, dipole correction) then relaxed it for up to 12 steps, towards 0.12 eV/Å. Atoms tagged 0 stayed where the potentials put them, and those tagged 2 moved as one body. The undoped stacks' and crystalline oxides' values were calculated beforehand in the DFT code, with the same PAW files. A threshold shift is the vacuum step of a blank, which is the same stack with a layer of HfO₂, less this stack's.", "check_against_measurements": "This method missed its check: for six elements, differences between mean shifts were 0.32 V off, where 0.25 was allowed and predicting no change gives 0.44. That supports a large change's direction, and not its size. The other quantities are unchecked. Measured with Al alone, in other stacks: +40 mV for each 10¹⁴/cm² (Suarez-Segovia et al., IEEE Electron Device Letters), and +0.12 V for 0.56 nm of its oxide (Zheng et al., IEEE Transactions on Electron Devices, 2022). No measured shift was compared for Zr.", "limits": "There is no silicon channel, gate metal or fixed charge, and the layer was put at the interface by hand. The potentials have no explicit long-range electrostatics. PET-MAD's energies favour large dipoles more than r²SCAN's do, so it probably exaggerates differences between layers. The slab's free faces can set its gap. The melt's height is fixed by an assumed volume for each oxide, which the added thickness mostly repeats.", "note": "This is one small glass. Its step scatters from glass to glass by 0.6 to 1.2 V, depending on the layer, so only the mean of many is a prediction. A state's shares are as the DFT code divides it among the atoms, and another division would give other shares.", "zero_of_the_shifts": "The blank only adds HfO₂ to HfO₂, which should shift nothing, yet its vacuum step lies 0.26 ± 0.05 V from that of the stack with no layer, for an unknown cause. So the zero of these shifts is unsure by about that much, and those from the blank were mostly more negative than the measured ones.", "threshold_shift_of_all_cells_V": {"mean": 0.137, "standard_error": 0.077, "cells": 126, "mean_from_the_stack_with_no_layer": 0.397}, "r2SCAN": {"vacuum_step_hafnia_less_silica_eV": -2.742, "slab_gap_eV": 3.598, "highest_filled_state_shares": {"O": 0.96, "Si": 0.03, "Hf": 0.0, "Zr": 0.0, "Al": 0.01}, "lowest_empty_state_shares": {"O": 0.4, "Si": 0.0, "Hf": 0.6, "Zr": 0.0, "Al": 0.0}, "threshold_shift_V": 0.912, "largest_force_left_eV_per_angstrom": 0.055, "dopants": {"Al": {"effective_coordination_number": 4.38, "oxygen_bond_angstrom": 1.821, "share_of_its_oxygens_on_Si": 0.5, "share_of_its_oxygens_on_Hf": 0.55}, "Zr": {"effective_coordination_number": 5.24, "oxygen_bond_angstrom": 2.115, "share_of_its_oxygens_on_Si": 0.33, "share_of_its_oxygens_on_Hf": 0.75}}, "Si_O_Si_bridges": 39, "oxygens_on_one_Si": 19, "O_O_bonds": 0}, "structure_from_the_learned_potentials": {"cell_angstrom": [10.5, 10.5, 28.0], "elements": "O O Si O O Si O O O O Si Si O Si O O Si Si Si O Si O O O Si Si O O O O Si Si O O O O Si O O O O O Si O Si Si O Si O O O O Si O O O O O O O O Si O Si Si Si O O Si O O O O O Hf O O O O O O Hf Hf Hf Hf O Hf Hf O O O O O O O Hf O Hf O O O O O O Hf O Hf Hf O O Hf O Hf O O O O O Hf Hf Hf O O Hf O O O Hf O O O Hf Hf O O Hf O O O O Hf Hf O O O O O Zr O O O Al Al O O Al Al O O Zr O O Al O Al", "tags": "100111001101111001110010100101000110100000010100001100010110011111110101211221212111122111112222212112211222112221221111111122221112212212112222111111111111111111111", "positions_angstrom": [[2.01, 7.026, 9.783], [4.109, 6.675, 7.132], [1.584, 4.051, 7.655], [9.449, 8.26, 11.878], [7.495, 6.524, 10.419], [1.304, 5.658, 10.284], [2.352, 7.379, 5.378], [8.678, 5.124, 7.272], [5.287, 0.331, 9.948], [8.836, 3.396, 9.357], [1.629, 8.667, 6.099], [8.38, 4.211, 13.248], [1.366, 8.952, 12.753], [1.881, 8.551, 9.313], [6.602, 10.155, 12.275], [1.655, 8.47, 7.725], [7.398, 9.168, 8.188], [1.749, 9.234, 14.307], [6.707, 0.084, 10.706], [3.927, 3.414, 11.103], [3.836, 0.393, 5.957], [2.869, 3.189, 7.187], [4.001, 4.99, 13.191], [0.127, 3.354, 7.491], [3.875, 4.96, 11.603], [7.943, 5.652, 5.908], [7.91, 9.407, 5.088], [0.745, 9.308, 10.2], [6.96, 10.434, 7.268], [10.181, 0.34, 12.196], [5.672, 6.67, 7.551], [6.789, 10.482, 5.647], [5.194, 10.15, 5.406], [2.866, 1.317, 10.157], [3.786, 1.23, 12.705], [5.534, 3.272, 6.313], [0.137, 9.31, 11.723], [0.074, 8.82, 5.611], [6.182, 8.06, 8.247], [6.534, 6.389, 6.22], [7.602, 4.289, 5.035], [2.514, 9.981, 5.705], [3.943, 3.288, 5.957], [3.273, 9.354, 9.434], [9.007, 8.393, 5.814], [3.05, 2.135, 11.573], [3.984, 0.674, 7.562], [2.973, 6.073, 6.126], [8.116, 2.613, 6.938], [3.692, 1.853, 5.203], [10.285, 5.828, 10.682], [1.647, 4.451, 9.241], [9.042, 3.619, 7.786], [3.614, 4.779, 5.303], [7.008, 1.477, 5.002], [4.882, 5.918, 10.826], [8.846, 6.849, 5.261], [2.24, 5.308, 11.605], [8.666, 3.165, 12.006], [8.65, 8.45, 7.412], [5.913, 5.393, 8.519], [3.852, 0.342, 9.215], [7.469, 1.486, 10.551], [7.884, 3.007, 10.591], [4.215, 4.288, 15.967], [6.307, 5.522, 10.103], [8.439, 5.743, 12.883], [6.629, 4.011, 10.621], [7.038, 2.917, 5.772], [7.591, 9.593, 9.735], [1.665, 5.462, 6.877], [1.806, 2.771, 12.607], [0.575, 5.934, 22.991], [5.589, 3.596, 16.581], [2.259, 4.119, 19.039], [8.216, 7.675, 20.982], [5.495, 0.68, 21.177], [3.376, 4.365, 17.381], [8.26, 2.423, 22.937], [6.898, 9.168, 18.548], [0.57, 2.434, 22.996], [3.563, 1.171, 14.64], [2.966, 7.569, 18.784], [0.158, 2.051, 17.525], [4.344, 7.718, 15.152], [0.568, 9.436, 22.998], [6.968, 4.174, 22.564], [7.974, 7.483, 18.915], [9.372, 9.473, 19.373], [4.208, 8.089, 17.059], [7.016, 5.643, 18.52], [6.019, 9.08, 15.163], [8.216, 4.172, 20.979], [8.26, 9.42, 22.943], [5.495, 4.179, 21.174], [1.718, 7.685, 22.568], [0.245, 0.682, 21.18], [2.804, 0.519, 18.75], [2.965, 7.691, 20.982], [4.128, 2.717, 19.343], [9.417, 0.398, 17.306], [8.215, 0.671, 20.984], [5.495, 7.682, 21.176], [9.367, 2.23, 19.29], [5.375, 4.17, 18.621], [0.243, 7.684, 21.182], [4.38, 2.43, 21.463], [6.966, 7.675, 22.567], [7.164, 3.732, 14.207], [9.431, 7.664, 17.629], [1.716, 0.684, 22.572], [8.265, 5.919, 22.937], [9.631, 2.429, 21.466], [6.879, 2.96, 18.994], [5.819, 2.428, 22.991], [3.011, 9.436, 22.942], [1.399, 0.45, 17.245], [1.6, 6.037, 19.25], [8.506, 4.08, 18.737], [0.232, 9.253, 17.505], [7.172, 2.39, 15.667], [1.602, 2.201, 19.01], [1.695, 9.203, 18.952], [8.091, 0.526, 18.827], [2.966, 4.182, 20.978], [3.016, 5.934, 22.932], [3.013, 2.437, 22.94], [9.633, 5.928, 21.465], [9.425, 5.895, 19.346], [3.386, 9.632, 14.687], [4.264, 5.866, 19.344], [9.629, 9.431, 21.469], [6.964, 0.674, 22.569], [3.967, 0.689, 17.066], [5.822, 5.928, 22.988], [4.383, 5.931, 21.46], [8.666, 3.226, 16.841], [0.245, 4.179, 21.18], [0.353, 4.178, 18.04], [4.228, 9.497, 19.232], [1.72, 4.182, 22.566], [4.378, 9.432, 21.467], [5.818, 9.427, 22.995], [2.966, 0.688, 20.985], [6.816, 0.902, 17.245], [0.625, 2.604, 15.682], [3.412, 3.267, 14.964], [10.319, 1.582, 13.682], [10.215, 5.826, 16.214], [5.61, 1.16, 14.782], [2.436, 7.536, 14.55], [2.429, 4.263, 13.557], [0.067, 4.278, 15.471], [9.71, 3.671, 14.062], [1.423, 0.472, 14.363], [0.202, 6.121, 17.988], [1.074, 6.836, 15.478], [0.546, 8.736, 15.408], [8.245, 0.996, 14.454], [5.459, 9.878, 17.203], [4.565, 5.797, 15.558], [1.424, 5.153, 14.666], [8.921, 6.653, 11.437], [1.526, 7.279, 17.22], [6.725, 10.456, 13.992]]}, "structure_after_r2SCAN": {"cell_angstrom": [10.5, 10.5, 28.0], "elements": "O O Si O O Si O O O O Si Si O Si O O Si Si Si O Si O O O Si Si O O O O Si Si O O O O Si O O O O O Si O Si Si O Si O O O O Si O O O O O O O O Si O Si Si Si O O Si O O O O O Hf O O O O O O Hf Hf Hf Hf O Hf Hf O O O O O O O Hf O Hf O O O O O O Hf O Hf Hf O O Hf O Hf O O O O O Hf Hf Hf O O Hf O O O Hf O O O Hf Hf O O Hf O O O O Hf Hf O O O O O Zr O O O Al Al O O Al Al O O Zr O O Al O Al", "tags": "100111001101111001110010100101000110100000010100001100010110011111110101211221212111122111112222212112211222112221221111111122221112212212112222111111111111111111111", "positions_angstrom": [[2.207, 6.937, 9.721], [4.109, 6.675, 7.132], [1.584, 4.051, 7.655], [9.586, 8.251, 11.897], [7.635, 6.528, 10.382], [1.452, 5.621, 10.276], [2.352, 7.379, 5.378], [8.678, 5.124, 7.272], [5.378, 0.255, 9.893], [8.85, 3.393, 9.34], [1.629, 8.667, 6.099], [8.733, 4.17, 13.157], [1.645, 8.76, 12.555], [2.013, 8.458, 9.268], [6.783, 10.027, 12.18], [1.655, 8.47, 7.725], [7.398, 9.168, 8.188], [2.21, 9.082, 14.042], [6.798, 0.061, 10.654], [4.012, 3.412, 10.754], [3.836, 0.393, 5.957], [2.869, 3.189, 7.187], [4.308, 4.656, 12.992], [0.127, 3.354, 7.491], [4.029, 4.891, 11.444], [7.943, 5.652, 5.908], [7.91, 9.407, 5.088], [0.842, 9.184, 10.111], [6.96, 10.434, 7.268], [10.509, 0.255, 12.086], [5.672, 6.67, 7.551], [6.789, 10.482, 5.647], [5.194, 10.15, 5.406], [2.952, 1.196, 10.092], [4.193, 1.317, 12.498], [5.534, 3.272, 6.313], [0.34, 9.2, 11.65], [0.074, 8.82, 5.611], [6.182, 8.06, 8.247], [6.534, 6.389, 6.22], [7.602, 4.289, 5.035], [2.514, 9.981, 5.705], [3.943, 3.288, 5.957], [3.41, 9.245, 9.386], [9.007, 8.393, 5.814], [3.302, 2.1, 11.385], [3.984, 0.674, 7.562], [2.973, 6.073, 6.126], [8.116, 2.613, 6.938], [3.692, 1.853, 5.203], [10.447, 5.86, 10.668], [1.696, 4.393, 9.245], [9.042, 3.619, 7.786], [3.614, 4.779, 5.303], [7.008, 1.477, 5.002], [5.011, 5.987, 10.821], [8.846, 6.849, 5.261], [2.414, 5.262, 11.586], [8.883, 3.162, 11.888], [8.65, 8.45, 7.412], [5.913, 5.393, 8.519], [3.943, 0.245, 9.16], [7.451, 1.52, 10.595], [7.936, 3.018, 10.59], [4.723, 4.145, 15.7], [6.418, 5.556, 10.076], [8.701, 5.714, 12.845], [6.718, 4.064, 10.664], [7.038, 2.917, 5.772], [7.713, 9.613, 9.695], [1.665, 5.462, 6.877], [2.062, 2.644, 12.475], [1.208, 5.774, 22.688], [6.07, 3.423, 16.339], [2.833, 3.963, 18.756], [8.848, 7.515, 20.679], [6.128, 0.519, 20.874], [3.935, 4.308, 17.136], [8.893, 2.263, 22.634], [7.513, 8.997, 18.296], [1.203, 2.274, 22.693], [4.057, 1.012, 14.413], [3.534, 7.384, 18.478], [0.748, 1.876, 17.246], [4.838, 7.569, 14.847], [1.201, 9.276, 22.694], [7.601, 4.014, 22.261], [8.538, 7.297, 18.632], [10.017, 9.368, 19.097], [4.711, 7.905, 16.769], [7.598, 5.482, 18.227], [6.496, 8.957, 14.989], [8.848, 4.012, 20.676], [8.893, 9.26, 22.639], [6.128, 4.019, 20.871], [2.35, 7.525, 22.265], [0.878, 0.522, 20.877], [3.391, 0.364, 18.468], [3.598, 7.53, 20.678], [4.728, 2.558, 19.044], [9.981, 0.258, 17.014], [8.848, 0.511, 20.681], [6.128, 7.522, 20.873], [9.968, 2.094, 18.992], [5.95, 4.03, 18.328], [0.876, 7.524, 20.878], [5.012, 2.27, 21.16], [7.599, 7.515, 22.264], [7.551, 3.658, 14.135], [9.994, 7.557, 17.406], [2.348, 0.524, 22.268], [8.898, 5.759, 22.634], [10.264, 2.269, 21.162], [7.472, 2.819, 18.676], [6.452, 2.268, 22.688], [3.644, 9.276, 22.638], [1.982, 0.299, 16.969], [2.168, 5.87, 18.997], [9.081, 3.929, 18.427], [0.804, 9.111, 17.25], [7.665, 2.22, 15.46], [2.192, 2.049, 18.736], [2.316, 9.04, 18.66], [8.677, 0.358, 18.54], [3.599, 4.022, 20.675], [3.649, 5.774, 22.629], [3.646, 2.277, 22.637], [10.266, 5.768, 21.162], [10.02, 5.722, 19.055], [3.869, 9.463, 14.338], [4.878, 5.733, 19.063], [10.262, 9.271, 21.165], [7.597, 0.514, 22.265], [4.525, 0.496, 16.799], [6.455, 5.768, 22.685], [5.016, 5.771, 21.156], [9.286, 3.13, 16.525], [0.878, 4.019, 20.877], [0.972, 4.032, 17.657], [4.85, 9.349, 18.942], [2.353, 4.022, 22.263], [5.011, 9.272, 21.164], [6.451, 9.267, 22.692], [3.599, 0.528, 20.682], [7.342, 0.73, 17.035], [1.095, 2.438, 15.385], [3.826, 3.071, 14.842], [10.837, 1.537, 13.482], [10.608, 5.746, 16.004], [6.074, 1.047, 14.584], [2.912, 7.365, 14.289], [2.765, 4.04, 13.489], [0.401, 4.119, 15.394], [10.109, 3.617, 13.885], [1.91, 0.315, 14.113], [0.77, 5.976, 17.711], [1.538, 6.67, 15.23], [1.056, 8.588, 15.194], [8.661, 0.86, 14.271], [6.008, 9.675, 16.989], [5.092, 5.635, 15.232], [1.848, 4.965, 14.608], [9.071, 6.653, 11.394], [2.069, 7.09, 16.952], [7.172, 10.317, 13.833]]}, "run_times": ["melt and quench of 2 cells with the learned potential PET-MAD, 64 runs (165 atoms): 2,112 to 6,407 s each on 4 vCPUs (AMD EPYC, Intel Xeon).", "r²SCAN relaxation, 128 runs (165 atoms): 99 to 1,020 s each on 16 vCPUs (AMD EPYC, Intel Xeon).", "HSE06 single point, 3 runs (165 atoms): 383 to 416 s each on 16 vCPUs (AMD EPYC)."]}